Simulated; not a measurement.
{"formula": "ZrNi5Al4", "space_group": "P4/mmm", "property": "Bader charges", "method": {"name": "r²SCAN, with Bader's analysis of the density", "program": "our DFT code", "known_error": "In our tests on over 100 crystals, our DFT code's and VASP's mean charges of an element differed by 0.01 e in the median, and by about 0.3 e at most, in perchlorates, where our DFT code's match a calculation with all the electrons."}, "notes": ["Sites are numbered by element in the order of the structure's list, and are given only where an element's atoms differ by 0.05 e or more.", "A Bader charge is not an oxidation state: in a salt it's usually smaller, and in an alloy it also counts how the atoms share the space.", "Our own script averages the atoms' charges, and gives any maximum of the density on a bond between two like atoms of a non-metal or metalloid to those atoms.", "Electrons between the atoms, as in an electride, count as an atom's unless the density has a maximum there."], "caution": "The crystal's structure or ground state is in some doubt; see the notes after the results.", "values": {"mean_charges_e": {"Zr": 1.21, "Ni": -1.72, "Al": 1.85}, "charges_of_unlike_sites_e": {"Ni1": -1.85, "Ni2": -1.56, "Ni3": -1.82}, "mean_basin_volumes_Å3": {"Zr": 14.3, "Ni": 17.6, "Al": 5.9}}, "structure": {"cell": {"a": 2.889, "c": 15.056}, "sites": [["Zr", "1a", 0, 0, 0], ["Ni", "1d", 0.5, 0.5, 0.5], ["Ni", "2h", 0.5, 0.5, 0.1274], ["Ni", "2h", 0.5, 0.5, 0.3133], ["Al", "2g", 0, 0, 0.2173], ["Al", "2g", 0, 0, 0.4063]], "relaxed_in": "r²SCAN", "starting_structure": "a calculated one from the Alexandria database"}, "ground_state": {"method": "r²SCAN", "program": "our DFT code", "energy_above_hull_meV_per_atom": 59, "magnetic_order": "ferromagnetic", "kind_of_order_is_decided_in_this_method": false}, "notes_on_the_results": {"notes": ["The remaining notes are on the crystal's structure and ground state.", "The magnetic order is undecided, since the lowest states are too close to rank with confidence. DFT often gives a metal weak moments that the real one lacks, so this one's may not be real."]}, "run_times": {"this_property": ["Our DFT code, r²SCAN single point with Bader charges (10 atoms, 676 k-points, spin-polarised): 98 s on 4 vCPUs (AMD EPYC)."]}}